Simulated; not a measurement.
{"formula": "BaSr2GeO", "space_group": "P4/mmm", "property": "plasma frequency and Fermi velocity", "method": {"name": "r²SCAN+rVV10", "program": "The DFT code and BoltzTraP2 26.3.1", "known_error": "In our tests on 28 metals, its plasma frequencies missed the measured ones by 13% in the median and were mostly too high, most of all in the magnets Fe and FeSn, at 1.7 and 2.6 times the measured."}, "caution": "Some of these results are doubtful; see the notes after them.", "values": {"plasma_frequency_eV": null, "rms_fermi_velocity_1e5_m_per_s": null, "resistivity_times_mean_free_path_1e-16_ohm_m2": null}, "structure": {"cell": {"a": 5.084, "c": 5.257}, "sites": [["Ba", "1a", 0, 0, 0], ["Sr", "2e", 0, 0.5, 0.5], ["Ge", "1c", 0.5, 0.5, 0], ["O", "1b", 0, 0, 0.5]], "relaxed_in": "r²SCAN+rVV10", "starting_structure": "a calculated one from the Alexandria database"}, "ground_state": {"method": "r²SCAN+rVV10", "program": "dft", "energy_above_hull_meV_per_atom": 63, "magnetic_order": "none"}, "notes_on_the_results": {"notes": ["BoltzTraP2 interpolated the bands from 13396 irreducible k-points. The sums over the Fermi surface are at 300 K, without spin–orbit coupling. The plasma frequency is Drude's, unscreened. All electrons are taken to have one mean free path λ, which isn't calculated. Correlations that make electrons heavier are left out. The figures below failed a check, so they are only a guide, and aren't given as values.", "The plasma frequency is 0.53 eV in the ab plane and 0.56 along c, with a root mean square of 0.54. The root-mean-square velocity is 4.58 × 10⁵ m/s. On their own k-mesh, these sums have 0.014 states per eV and atom at the Fermi level.", "The resistivity times λ is 869 × 10⁻¹⁶ Ω m² in the ab plane and 745 along c, with a harmonic mean of 823.", "With under 0.02 states per eV and atom at the Fermi level the sums are unsure, since the k-meshes may miss or misjudge such small pockets of carriers.", "The remaining notes are on the crystal's structure and ground state.", "The ground state's bands, in r²SCAN+rVV10, touch or overlap only slightly, and that functional can close a real gap."]}, "run_times": {"this_property": ["r²SCAN+rVV10 single point with band energies, 2 runs (5 atoms, 144 k-points): 8 s (bands at 70 k-points) and 10 s (bands at 150 k-points) on 4 vCPUs (AMD EPYC).", "r²SCAN+rVV10 single point with band energies, 17 runs (5 atoms, 144 k-points): from 5 s (bands at 360 k-points) to 20 s (bands at 2,679 k-points) on 16 vCPUs, summing to 3.6 min.", "BoltzTraP2, band interpolation and Boltzmann transport, 5 runs (5 atoms, 7 bands): from 2 s (150 irreducible k-points) to 50 s (2,380 irreducible k-points) on 4 vCPUs (AMD EPYC), summing to 68 s.", "BoltzTraP2, band interpolation and Boltzmann transport, 2 runs (5 atoms, 7 bands): 4.0 min (6,498 irreducible k-points) and 16 min (13,396 irreducible k-points) on 32 vCPUs.", "Together these used 11 vCPU-hours."]}}